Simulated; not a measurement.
{"formula": "YPtSi", "space_group": "P-6m2", "property": "relaxed structure and formation energy", "method": {"name": "r²SCAN", "program": "dft", "known_error": "On alloys and other crystals with few anions or none in our tests, it missed measured formation enthalpies by 0.05 eV per atom and volumes by 1.5% on average. Its competing phases and elements may have used any of our builds. Put on one zero, their energies agreed within 0.13 meV per atom in nine of ten, but about one magnetic run in fifty ended in another state."}, "notes": ["A learned potential took the relaxation's first steps, and DFT finished it. No distortion of lower symmetry was looked for, except any that an order of spins or orbitals brings, so the crystal may be unstable against one.", "The values with spin–orbit coupling rest on a further run, with no atom moved. All the others leave it out.", "The hull is built from a list of measured and predicted phases of these elements, in the same method. Most of those were relaxed by a learned potential and then loosely by DFT, which in a few left the potential's cell as it was.", "In our tests the cohesive energies of 22 transition metals missed by 0.4 eV per atom on average, and a compound carries its elements' errors in proportion.", "The states at the Fermi level are averaged over about 0.1 eV.", "The formation energy is relative to hcp Y (ferromagnetic in r²SCAN, unlike the real metal; the moments lower that metal by about 40 meV per Y atom), fcc Pt and diamond Si."], "caution": "Some of these results are doubtful; see the notes after them.", "structure": {"cell": {"a": 4.147, "c": 4.016}, "sites": [["Y", "1a", 0, 0, 0], ["Pt", "1d", "1/3", "2/3", 0.5], ["Si", "1f", "2/3", "1/3", 0.5]], "relaxed_in": "r²SCAN", "before_relaxation": {"source": "a calculated one from the Alexandria database", "space_group": "P-6m2", "cell": {"a": 4.244, "c": 3.796}, "sites": [["Y", "1a", 0, 0, 0], ["Pt", "1d", "1/3", "2/3", 0.5], ["Si", "1f", "2/3", "1/3", 0.5]]}}, "values": {"formation_energy_eV_per_atom": -1.248, "energy_above_hull_meV_per_atom": 44, "cohesive_energy_eV_per_atom": 6.07, "band_gap_eV": 0.0, "states_at_fermi_level_per_eV_per_atom": 0.68, "unenhanced_sommerfeld_coefficient_mJ_per_K2_per_mol_of_atoms": 1.6, "density_g_per_cm3": 8.66, "volume_Å3_per_atom": 19.94, "magnetic_order": "none", "formation_energy_with_spin_orbit_eV_per_atom": -1.246, "band_gap_with_spin_orbit_eV": 0.0, "states_at_fermi_level_with_spin_orbit_per_eV_per_atom": 0.65, "dimensions_of_bonding": 3, "is_polar": false, "nearest_neighbours_Å": {"Pt–Si": 2.39, "Y–Pt": 3.12}, "neighbours": {"Y": "6 Pt at 3.12 Å and 6 Si at 3.12 Å", "Pt": "3 Si at 2.39 Å and 6 Y at 3.12 Å", "Si": "3 Pt at 2.39 Å and 6 Y at 3.12 Å"}, "lowest_mixture_of_other_formulas": [{"formula": "Y3Pt2Si3", "space_group": "Cmcm", "share_of_atoms": 0.533, "formation_energy_eV_per_atom": -1.193, "structure_is_by_analogy": true}, {"formula": "Y2Pt3Si2", "space_group": "Pbam", "share_of_atoms": 0.467, "formation_energy_eV_per_atom": -1.297, "structure_is_by_analogy": true}], "energy_above_that_mixture_meV_per_atom": -7}, "notes_on_the_results": {"notes": ["The crystal lies 44 meV per atom above another structure of this formula, one built by analogy with a form of YPdSi, in space group Pmmn. That structure has a formation energy of −1.292 eV per atom and 18.6 Å³ per atom, and is listed with 24 atoms in its primitive cell. On its own mesh of k-points, that structure's gap is zero in r²SCAN.", "Another structure of this formula, one from the Materials Project in space group Pnma, lies 36 meV per atom below the crystal.", "No lower state came from starting with parallel or opposed spins."]}, "run_times": {"relaxation_and_ground_state": ["The learned potential PET-MAD, first guess at the structure, which DFT may not use (3 atoms): 10 s on 4 vCPUs (AMD EPYC).", "r²SCAN single point, 11 runs: from 5 s (3 atoms, 9×9×9 k-mesh, light settings) to 37 s (6 atoms, 450 k-points, spin-polarised, light settings) on 4 vCPUs (Intel Xeon), summing to 2.3 min.", "r²SCAN relaxation (3 atoms, 810 k-points, 7 steps): 13 s on 4 vCPUs (Intel Xeon).", "r²SCAN relaxation (3 atoms, 4,352 k-points, 8 steps): 19 s on 16 vCPUs (Intel Xeon).", "r²SCAN single point with band energies (3 atoms, 10×10×10 k-mesh, bands at 278 k-points): 9 s on 4 vCPUs (Intel Xeon).", "r²SCAN single point with density of states (3 atoms, 14×14×14 k-mesh): 15 s on 4 vCPUs (Intel Xeon).", "r²SCAN+SOC single point with density of states (3 atoms, 14×14×14 k-mesh): 18 s on 16 vCPUs (Intel Xeon).", "Together these used 22 vCPU-minutes."]}}